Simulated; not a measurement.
{"formula": "Sn2Se3", "space_group": "Pnma", "property": "band gap under pressure", "method": {"name": "r²SCAN+rVV10, from cells of slightly less and more volume with the shape and atoms relaxed, at 0 K", "program": "dft", "known_error": "In our tests of r²SCAN on nine mostly stiff crystals without moments, the gap's dE/d ln V was on average 1.0 eV from the measured one and its dE/dP 7 meV per GPa, though a soft crystal's error per GPa can be many times that."}, "notes": ["Its molecules, chains or layers are only weakly bound to one another, so the modulus, and any slope per GPa, is rough.", "The slopes leave out spin–orbit coupling, which can change them."], "caution": "Some of these results are doubtful; see the notes after them.", "structure": {"cell": {"a": 13.874, "b": 3.88, "c": 10.374}, "sites": [["Sn", "4c", 0.041, 0.25, 0.1549], ["Sn", "4c", 0.3463, 0.25, 0.9415], ["Se", "4c", 0.026, 0.25, 0.6835], ["Se", "4c", 0.2111, 0.25, 0.2705], ["Se", "4c", 0.3842, 0.25, 0.4943]], "relaxed_in": "r²SCAN+rVV10", "starting_structure": "a calculated one from the Alexandria database"}, "values": {"gap_slope_with_pressure_meV_per_GPa": -234, "gap_slope_with_log_volume_eV": 4.39, "least_direct_gap_slope_with_log_volume_eV": null, "hydrostatic_bulk_modulus_GPa": 18.8}, "ground_state": {"method": "r²SCAN+rVV10", "program": "dft", "energy_above_hull_meV_per_atom": 32, "band_gap_eV": 0.67, "band_gap_with_spin_orbit_eV": 0.65, "magnetic_order": "none"}, "notes_on_the_results": {"notes": ["With 2% less and more volume (steps of 0.02 in ln V), and the shape and atoms relaxed, the pressure changes by +0.41 and −0.34 GPa, which is a bulk modulus of 18.8 GPa. Each 1% of volume changes a by 0.90%, b by 0.08% and c by 0.02%.", "The r²SCAN+rVV10 gap changes by −88 meV when squeezed and by +88 meV when stretched, so dE/d ln V is 4.39 eV and dE/dP is −233.8 meV per GPa.", "The least direct gap changes by −24 meV when squeezed and by +15 meV when stretched. Those make no single slope. The squeezed side alone gives a dE/d ln V of 1.20 eV and the stretched side 0.75, and neither counts as a result.", "In this method a strain lowers the structure's energy, so it is mechanically unstable, and these results are for it with its symmetry kept.", "The remaining notes are on the crystal's structure and ground state.", "Another structure of this formula, one built by analogy with a form of Sn₂S₃, in space group Pnma too but with its atoms arranged differently, lies 26 meV per atom below the crystal.", "At its size, the gap in r²SCAN+rVV10 is typically 20 to 40% too narrow, by our tests, and can be under half the real one."]}, "run_times": {"this_property": ["r²SCAN+rVV10 relaxation in a fixed cell, 8 runs (20 atoms, 72 k-points): from 24 s (1 step) to 71 s (4 steps) on 16 vCPUs (Intel Xeon), summing to 6.0 min.", "r²SCAN+rVV10 single point with band energies, 3 runs (20 atoms, 48 k-points): from 16 s (bands at 32 k-points) to 34 s (bands at 29 k-points) on 16 vCPUs (Intel Xeon), summing to 68 s.", "Together these used 1.9 vCPU-hours."]}}